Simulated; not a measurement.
{"formula": "Hf2InC", "space_group": "P6_3/mmc", "property": "the elastic constants, and the bulk, shear and Young's moduli, in HSE06+D3", "method": {"name": "small strains in HSE06, starting from the crystal as relaxed in HSE06+D3", "program": "dft", "run_in": "HSE06+D3", "as_run": ["The DFT code strained the relaxed crystal in HSE06+D3. Its stresses are corrected for a coarse k-mesh by runs of r²SCAN+rVV10. r²SCAN+rVV10 has next to no gap there, so a second coarse mesh checks that correction."], "in_general": "The crystal is relaxed in HSE06, with D3 dispersion if its ground state is in HSE06+D3 or has layers, chains or molecules, and strained slightly along each independent direction, in its magnetic order. Each cell's atoms are relaxed on a coarse k-mesh, and r²SCAN's change of stress on a fine one corrects for that, except in magnetic, correlated or nearly gapless insulators. The moduli are Hill's means at 0 K. The DFT code relaxes the crystal and each strained cell's atoms, and gives the stresses. Our own scripts combine them and fit the constants.", "caveats": ["Those differ slightly, which adds to the error of any difference between the runs, and can by itself fail a check."]}, "notes": ["The DFT code strained the relaxed crystal in HSE06+D3. Its stresses are corrected for a coarse k-mesh by runs of r²SCAN+rVV10. r²SCAN+rVV10 has next to no gap there, so a second coarse mesh checks that correction."], "structure": {"cell": {"a": 3.277, "c": 14.611}, "sites": [["Hf", "4f", "1/3", "2/3", 0.583], ["In", "2c", "1/3", "2/3", 0.25], ["C", "2a", 0, 0, 0]], "relaxed_in": "HSE06+D3", "starting_structure": "a calculated one from the Materials Project"}, "values": {"bulk_modulus_in_HSE06+D3_in_GPa": 152, "shear_modulus_in_HSE06+D3_in_GPa": 114, "Young's_modulus_in_HSE06+D3_in_GPa": 274}, "notes_on_the_results": {"notes": ["Elastic constants in GPa (atoms relaxed under strains of about 2%, x along a and y in the plane of a and b): C₁₁ = 322, C₁₂ = 73.1, C₁₃ = 72.3, C₃₃ = 294, C₄₄ = 104.", "A polycrystal, by Hill's mean: bulk modulus 152 GPa, shear modulus 114 GPa, Young's modulus 274 GPa, Poisson's ratio 0.20.", "With 162 k-points on the coarse mesh in place of 128, the bulk and shear moduli are 152 and 115 GPa, and single strains' stiffnesses move by up to 2%.", "Held at HSE06+D3's lattice and not its own, and with its atoms relaxed, r²SCAN+rVV10 gives a bulk modulus of 159 GPa and a shear modulus of 110 GPa."], "on_the_method": {"caveats": ["With 162 k-points on the coarse mesh in place of 128, the bulk and shear moduli are 152 and 115 GPa, and single strains' stiffnesses move by up to 2%."]}}, "run_times": {"this_calculation": ["r²SCAN+rVV10 relaxation in a fixed cell for the elastic constants, 5 runs (8 atoms, 2,205 k-points): from 32 s (3 steps) to 1.7 min (4 steps) on 16 vCPUs (AMD EPYC), summing to 5.4 min.", "HSE06+D3 relaxation in a fixed cell for the elastic constants, 4 runs (8 atoms, 128 k-points, 3 steps): 76 s to 3.1 min each on 16 vCPUs (AMD EPYC), summing to 8.6 min.", "r²SCAN+rVV10 single point for the elastic constants, 8 runs (8 atoms): from 11 s (128 k-points) to 17 s (162 k-points) on 4 vCPUs (Intel Xeon), summing to 1.9 min.", "r²SCAN+rVV10 single point for the elastic constants, 4 runs (8 atoms, 2,205 k-points): 5 to 38 s each on 16 vCPUs, summing to 82 s.", "HSE06+D3 single point for the elastic constants, 4 runs (8 atoms, 162 k-points): 65 s to 2.6 min each on 16 vCPUs, summing to 6.2 min.", "Together these used 5.9 vCPU-hours."]}}